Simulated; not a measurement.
{"formula": "Y2Ni7", "space_group": "R-3m", "property": "magnetic ground state among collinear orders", "method": {"name": "r²SCAN", "program": "dft", "known_error": "On metals of V to Ni other than oxides and halides in our tests, it told rightly whether a magnet has a net moment or is an antiferromagnet in 82 of 96, made strong magnets' net moments 14% too large on average, and gave moments to 13 of 22 that have no magnetic order. Its competing phases and elements may have used one too. Put on one zero, their energies agreed within 0.13 meV per atom in nine of ten, but about one magnetic run in fifty ended in another state."}, "notes": ["The moments are spins alone, and a site's is that within a sphere whose radius is about 0.4 of its atom's shortest bond.", "A label such as Y1 counts that element's sites, in the structure's order.", "Moments that are too large can reverse the polarisation's sign, as they do in iron.", "In our tests r²SCAN made most magnetic metals' net moments too large, a few by over half. A weak moment can be several times too large, and even a large one may not be real."], "caution": "Some of these results are doubtful; see the notes after them.", "structure": {"cell": {"a": 4.898, "c": 35.906}, "sites": [["Y", "6c", 0, 0, 0.3531], ["Y", "6c", 0, 0, 0.4495], ["Ni", "3a", 0, 0, 0], ["Ni", "6c", 0, 0, 0.1119], ["Ni", "6c", 0, 0, 0.2217], ["Ni", "9d", 0.5, 0, 0.5], ["Ni", "18h", 0.1664, 0.8336, 0.7241]], "relaxed_in": "r²SCAN", "starting_structure": "a calculated one from the Materials Project"}, "values": {"magnetic_order": "ferromagnetic", "kind_of_order_is_decided_in_this_method": false, "net_moment_μB_per_formula_unit": 1.72, "magnetisation_T": 0.16, "site_moments_μB": {"Y1": -0.06, "Y2": -0.06, "Ni1": 0.16, "Ni2": 0.33, "Ni3": 0.33, "Ni4": 0.48, "Ni5": 0.27}, "spin_polarisation_at_fermi_level_percent": -41, "list_of_orders": [{"order": "parallel spins", "energy_meV_per_magnetic_atom": 0}, {"order": "spins opposed in all of the Ni5–Ni5 pairs at 4.36 Å (0.2 to 0.5 μB on only 93% of the Ni)", "energy_meV_per_magnetic_atom": 1.7}, {"order": "no moments", "energy_meV_per_magnetic_atom": 16.9}]}, "measured": ["The measured magnetic order is ferromagnetic, at 4 K, by magnetometry, on a polycrystal (Bhattacharyya et al., arXiv:1111.6343, 2011).", "The measured net moment is 0.56 μB per formula unit (quoted by Burzo and Creangă, University Politehnica of Bucharest Scientific Bulletin, Series A, 2007).", "A real order can be non-collinear, or repeat over a longer distance than any of the few arrangements that are calculated.", "A measured moment includes the orbital part, which a calculation without spin–orbit coupling leaves out.", "Measured: net moment 0.0622 μB/atom.", "Measured: saturation moment per atom 0.06244 μB (3-layer polytype, polycrystal, 5 K, magnetisation to 9 T)."], "ground_state": {"method": "r²SCAN", "program": "dft", "energy_above_hull_meV_per_atom": 0}, "notes_on_the_results": {"notes": ["By their coarse meshes of k-points, the list's energies can be several meV off.", "The polarisation is averaged over about 0.1 eV, and is negative since it favours the minority spin.", "The magnetic order is undecided, since the lowest states are too close to rank with confidence. One of them has opposed spins and no net moment, and the values are for another. DFT often gives a metal weak moments that the real one lacks, so this one's may not be real.", "This is the lowest state found from 14 collinear starts. The list's distances and energies, per magnetic atom, are from rougher runs with fewer k-points, on the structure relaxed from parallel spins. With the full k-points, and relaxed only where that promised a gain, the best other state lies 1.9 meV per magnetic atom higher. The atoms that count as magnetic here are 93% of the Ni."]}}